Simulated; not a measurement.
{"material": "LaPd₅ on O-terminated diamond(110)", "family": "contacts to diamond", "design": {"semiconductor": "diamond", "face": "(110)", "contact": "LaPd5", "termination": "O"}, "name": "LaPd₅ on O-terminated diamond(110)", "semiconductor": "diamond", "semiconductor_face": "(110)", "contact": "LaPd5", "contact_structure": "relaxed from COD 1522597", "contact_space_group": "P6/mmm", "spin": "none, so any magnetic order is left out", "terminating_element": "O", "segregated_element": null, "method": "Periodic cells of alternating semiconductor and contact, each with two interfaces and its own orientation of the contact, which takes the strain. The learned potential PET-MAD chose each cell's endings and arrangement. Our DFT code then relaxed all but the semiconductor's middle in r²SCAN (PAW, 480 eV). A barrier joins r²SCAN's Fermi level to the bulk's HSE06 band edges through the electrostatic potential in that middle, with spin–orbit coupling in the valence edge. It and the interface energy are means of the cell's two interfaces. The interface energy is against the bulk semiconductor and the strained contact, whose strain energy is the learned potential's, at the chemical potentials given, which are in the middle of any range that is left free, and against the pure element for any added atoms. That with no reservoir has each cell at the potentials that favour it least, of those that the two crystals allow. A relaxation has settled once its forces are under 0.12 eV/Å and the next step promises under 0.03 eV, or once they are under 0.35 eV/Å and two steps have gained under 0.03 eV.", "check_against_measurements": {"summary": "This method failed its comparison with measurements on such contacts. Against published hole barriers of 38 contacts on bare or terminated diamond, it was 0.62 eV off (root mean square), and 0.31 eV too high on average. The difference between two contacts or terminations was 0.66 eV off, which ties with the 0.67 eV of predicting none. Compounds and interface energies are unchecked. That comparison came before terminated faces were made to keep their order, and a rerun of most of those cases was no better. The calculated gap is 5.30 eV, against a measured 5.47 (as quoted by Baumann and Nemanich, Journal of Applied Physics 83, 2072, 1998). So these values are this method's, and aren't known to be a real contact's.", "properties": {}}, "notes": ["every interface is clean and at 0 K; the search lets the outer 3 to 4 Å of each crystal mix, which for a reactive metal can take up most or all of the contact, as that may be only 11 Å thick", "the search is short and can miss the lowest arrangement, and the barriers have no image lowering or band bending", "the k-mesh is shifted to leave out the zone's centre, so states at a band's very edge aren't sampled; a negative barrier means that the Fermi level lies in the band, and its size is rough", "VASP supplied the band edges' small steps from the k-mesh to the true extrema, and the spin–orbit shift", "each face has one terminating atom for each of its outer atoms, and the search favoured arrangements that keep that layer on it under the contact"], "electron_barrier_eV": 3.75, "hole_barrier_eV": 1.55, "hse06_band_gap_eV": 5.3, "interface_energy_J_per_m2": 1.22, "interface_energy_with_no_reservoir_J_per_m2": 1.52, "values_are": "means over the cells", "cells_without_a_result": 0, "barrier_standard_error_eV": 0.37, "barrier_standard_error_is": "from the 0.52 eV by which such a contact's cells usually scatter", "chemical_potentials_against_the_elements_eV": {"C": 0.0, "La": -1.82, "Pd": -0.36}, "cells": [{"contact_face": "(10-12)", "contact_strains_percent": [3.9, -5.8], "area_angstrom2": 53.8, "formula": "C168La7O24Pd29", "electron_barrier_eV": 3.73, "hole_barrier_eV": 1.57, "interface_energy_J_per_m2": 1.19, "rough_electron_barriers_at_the_semiconductors_upper_and_lower_faces_from_the_field_in_its_middle_eV": [3.56, 3.89], "k_mesh": [6, 4, 1], "largest_force_eV_per_angstrom": 0.118, "relaxation_settled": true, "thickest_mixed_layer_angstrom": 0.0, "contact_atoms": 36, "contact_atoms_over_3.6_angstrom_from_the_semiconductors": 30, "structure_from_the_learned_potential": {"lattice_angstrom": [[5.035, 0.0, 0.0], [0.0, 10.682, 0.0], [0.921, 1.849, 33.966]], "species": ["Pd", "Pd", "Pd", "Pd", "Pd", "Pd", "Pd", "Pd", "La", "La", "O", "O", "O", "O", "O", "O", "O", "O", "O", "O", "O", "O", "C", "C", "C", "C", "C", "C", "C", "C", "C", "C", "C", "C", "C", "C", "C", "C", "C", "C", "C", "C", "C", "C", "C", "C", "C", "C", "C", "C", "C", "C", "C", "C", "C", "C", "C", "C", "C", "C", "C", "C", "C", "C", "C", "C", "C", "C", "C", "C", "C", "C", "C", "C", "C", "C", "C", "C", "C", "C", "C", "C", "C", "C", "C", "C", "C", "C", "C", "C", "C", "C", "C", "C", "C", "C", "C", "C", "C", "C", "C", "C", "C", "C", "C", "C", "C", "C", "C", "C", "C", "C", "C", "C", "C", "C", "C", "C", "C", "C", "C", "C", "C", "C", "C", "C", "C", "C", "C", "C", "C", "C", "C", "C", "C", "C", "C", "C", "C", "C", "C", "C", "C", "C", "C", "C", "C", "C", "C", "C", "C", "C", "C", "C", "C", "C", "C", "C", "C", "C", "C", "C", "C", "C", "C", "C", "C", "C", "C", "C", "C", "C", "C", "C", "C", "C", "C", "C", "C", "C", "C", "C", "C", "C", "C", "C", "C", "C", "C", "C", "O", "O", "O", "O", "O", "O", "O", "O", "O", "O", "O", "O", "La", "La", "Pd", "Pd", "Pd", "Pd", "Pd", "Pd", "Pd", "Pd", "Pd", "Pd", "La", "Pd", "Pd", "Pd", "Pd", "Pd", "La", "Pd", "Pd", "Pd", "Pd", "Pd", "La", "Pd"], "cartesian_positions_angstrom": [[4.012, 2.716, -15.395], [0.247, 0.015, -15.178], [2.796, 0.137, -15.016], [1.447, 4.564, -14.675], [4.079, 8.429, -14.247], [1.263, 2.07, -13.786], [2.445, 6.589, -13.18], [4.991, 6.164, -12.817], [3.737, 3.134, -12.58], [1.287, 10.028, -12.285], [3.675, 1.648, -10.929], [1.091, 1.412, -10.802], [0.206, 6.566, -10.8], [1.707, 4.824, -10.692], [2.122, 3.402, -10.684], [1.193, 8.402, -10.67], [4.811, 10.297, -10.616], [2.83, 6.906, -10.572], [3.641, 8.132, -10.536], [2.577, 10.392, -10.517], [3.925, 4.561, -10.494], [4.996, 3.604, -10.473], [3.679, 1.917, -9.586], [1.148, 1.831, -9.522], [0.154, 6.154, -9.51], [1.196, 8.887, -9.438], [4.938, 9.745, -9.423], [2.398, 2.728, -9.419], [1.446, 5.369, -9.394], [4.942, 2.736, -9.361], [2.483, 9.763, -9.372], [2.698, 6.234, -9.34], [3.925, 5.331, -9.323], [3.696, 8.829, -9.317], [3.712, 0.899, -8.26], [1.197, 0.881, -8.238], [4.968, 0.016, -8.217], [0.056, 7.111, -8.201], [2.469, 0.015, -8.188], [1.28, 7.986, -8.186], [2.518, 3.577, -8.169], [1.307, 4.46, -8.157], [0.007, 3.581, -8.132], [3.812, 4.452, -8.116], [3.8, 7.971, -8.126], [2.568, 7.111, -8.127], [1.236, 1.78, -6.95], [3.762, 1.785, -6.963], [5.016, 9.807, -6.934], [2.511, 2.659, -6.933], [1.255, 8.915, -6.938], [2.507, 9.802, -6.924], [0.023, 6.231, -6.92], [-0.002, 2.674, -6.913], [3.783, 8.909, -6.911], [1.275, 5.35, -6.903], [2.535, 6.227, -6.884], [3.796, 5.345, -6.883], [3.767, 0.89, -5.685], [1.254, 0.888, -5.682], [5.029, 10.689, -5.673], [2.511, -0.003, -5.664], [1.261, 8.022, -5.667], [0.008, 7.132, -5.662], [2.516, 3.55, -5.664], [1.268, 4.444, -5.66], [3.779, 8.02, -5.657], [0.002, 3.558, -5.649], [2.522, 7.128, -5.646], [3.779, 4.442, -5.648], [3.774, 1.778, -4.411], [1.256, 1.778, -4.41], [1.255, 8.904, -4.403], [2.514, 9.789, -4.4], [2.516, 2.666, -4.406], [-0.002, 9.795, -4.408], [1.261, 5.339, -4.401], [0.004, 6.231, -4.404], [-0.001, 2.666, -4.402], [3.778, 8.903, -4.401], [3.78, 5.338, -4.397], [2.521, 6.23, -4.396], [0.0, 7.121, -3.147], [3.777, 4.451, -3.147], [0.0, 0.0, -3.147], [3.777, 8.011, -3.147], [0.0, 3.561, -3.147], [3.777, 0.89, -3.147], [2.518, 7.121, -3.147], [1.259, 4.451, -3.147], [2.518, 0.0, -3.147], [1.259, 8.011, -3.147], [2.518, 3.561, -3.147], [1.259, 0.89, -3.147], [1.259, 8.902, -1.888], [0.0, 6.231, -1.888], [1.259, 1.78, -1.888], [0.0, 9.792, -1.888], [1.259, 5.341, -1.888], [0.0, 2.67, -1.888], [3.777, 8.902, -1.888], [2.518, 6.231, -1.888], [3.777, 1.78, -1.888], [2.518, 9.792, -1.888], [3.777, 5.341, -1.888], [2.518, 2.67, -1.888], [2.518, 0.0, -0.629], [1.259, 8.011, -0.629], [2.518, 3.561, -0.629], [1.259, 0.89, -0.629], [2.518, 7.121, -0.629], [1.259, 4.451, -0.629], [0.0, 0.0, -0.629], [3.777, 8.011, -0.629], [0.0, 3.561, -0.629], [3.777, 0.89, -0.629], [0.0, 7.121, -0.629], [3.777, 4.451, -0.629], [3.777, 1.78, 0.629], [2.518, 9.792, 0.629], [3.777, 5.341, 0.629], [2.518, 2.67, 0.629], [3.777, 8.902, 0.629], [2.518, 6.231, 0.629], [1.259, 1.78, 0.629], [0.0, 9.792, 0.629], [1.259, 5.341, 0.629], [0.0, 2.67, 0.629], [1.259, 8.902, 0.629], [0.0, 6.231, 0.629], [0.0, 3.561, 1.888], [3.777, 0.89, 1.888], [0.0, 7.121, 1.888], [3.777, 4.451, 1.888], [0.0, 0.0, 1.888], [3.777, 8.011, 1.888], [2.518, 3.561, 1.888], [1.259, 0.89, 1.888], [2.518, 7.121, 1.888], [1.259, 4.451, 1.888], [2.518, 0.0, 1.888], [1.259, 8.011, 1.888], [1.259, 5.341, 3.147], [0.0, 2.67, 3.147], [1.259, 8.902, 3.147], [0.0, 6.231, 3.147], [1.259, 1.78, 3.147], [0.0, 9.792, 3.147], [3.777, 5.341, 3.147], [2.518, 2.67, 3.147], [3.777, 8.902, 3.147], [2.518, 6.231, 3.147], [3.777, 1.78, 3.147], [2.518, 9.792, 3.147], [2.496, 0.007, 4.367], [1.244, 0.884, 4.368], [3.759, 0.88, 4.39], [0.003, 3.564, 4.392], [5.014, 0.004, 4.406], [3.773, 8.009, 4.405], [2.528, 3.568, 4.406], [3.799, 4.462, 4.417], [1.248, 8.008, 4.401], [1.276, 4.449, 4.423], [0.015, 7.118, 4.435], [2.526, 7.112, 4.424], [1.232, 1.78, 5.591], [2.445, 9.813, 5.599], [5.035, 2.644, 5.606], [3.742, 8.948, 5.611], [3.737, 1.773, 5.634], [2.522, 2.645, 5.634], [1.22, 8.923, 5.629], [4.979, 9.8, 5.689], [3.846, 5.346, 5.726], [1.334, 5.311, 5.726], [2.573, 6.209, 5.719], [0.068, 6.217, 5.736], [1.125, 0.918, 6.801], [2.35, 0.015, 6.816], [0.094, 3.484, 6.829], [1.342, 8.088, 6.858], [2.644, 3.492, 6.874], [3.592, 8.214, 6.87], [3.604, 0.876, 6.865], [3.888, 4.377, 6.951], [2.588, 7.158, 6.954], [1.361, 4.305, 7.016], [4.899, 0.102, 6.992], [0.378, 6.986, 7.061], [4.045, 8.592, 7.906], [1.167, 1.733, 7.95], [0.086, 2.657, 7.975], [1.357, 8.872, 8.025], [2.283, 10.005, 8.057], [3.314, 1.444, 8.151], [0.22, 6.636, 8.194], [2.926, 2.863, 8.169], [3.928, 4.822, 8.198], [2.618, 6.769, 8.206], [1.334, 4.669, 8.296], [4.882, 10.506, 8.338], [2.632, 5.441, 9.905], [4.926, 1.034, 10.12], [0.96, 8.691, 10.414], [3.439, 8.422, 10.827], [2.459, 2.322, 11.31], [5.094, 6.593, 11.87], [2.389, 10.517, 12.21], [1.192, 4.275, 12.622], [3.739, 4.285, 12.667], [4.968, 1.661, 12.897], [5.001, 9.326, 12.757], [2.448, 2.188, 13.95], [2.436, 7.655, 13.66], [4.939, 5.977, 14.446], [3.679, -0.128, 14.696], [1.183, -0.098, 14.766], [2.413, 4.78, 14.968], [4.934, 8.448, 15.738], [4.966, 3.1, 15.752], [2.498, 1.469, 16.535], [1.163, 6.356, 16.8], [3.659, 6.353, 16.796], [4.894, 0.168, 17.117], [2.431, 4.036, 17.553], [2.384, 9.264, 17.888], [4.925, 7.594, 18.793]]}, "structure_relaxed_in_r2scan": {"lattice_angstrom": [[5.035, 0.0, 0.0], [0.0, 10.682, 0.0], [1.165, 1.894, 33.973]], "species": ["Pd", "Pd", "Pd", "Pd", "Pd", "Pd", "Pd", "Pd", "La", "La", "O", "O", "O", "O", "O", "O", "O", "O", "O", "O", "O", "O", "C", "C", "C", "C", "C", "C", "C", "C", "C", "C", "C", "C", "C", "C", "C", "C", "C", "C", "C", "C", "C", "C", "C", "C", "C", "C", "C", "C", "C", "C", "C", "C", "C", "C", "C", "C", "C", "C", "C", "C", "C", "C", "C", "C", "C", "C", "C", "C", "C", "C", "C", "C", "C", "C", "C", "C", "C", "C", "C", "C", "C", "C", "C", "C", "C", "C", "C", "C", "C", "C", "C", "C", "C", "C", "C", "C", "C", "C", "C", "C", "C", "C", "C", "C", "C", "C", "C", "C", "C", "C", "C", "C", "C", "C", "C", "C", "C", "C", "C", "C", "C", "C", "C", "C", "C", "C", "C", "C", "C", "C", "C", "C", "C", "C", "C", "C", "C", "C", "C", "C", "C", "C", "C", "C", "C", "C", "C", "C", "C", "C", "C", "C", "C", "C", "C", "C", "C", "C", "C", "C", "C", "C", "C", "C", "C", "C", "C", "C", "C", "C", "C", "C", "C", "C", "C", "C", "C", "C", "C", "C", "C", "C", "C", "C", "C", "C", "C", "C", "O", "O", "O", "O", "O", "O", "O", "O", "O", "O", "O", "O", "La", "La", "Pd", "Pd", "Pd", "Pd", "Pd", "Pd", "Pd", "Pd", "Pd", "Pd", "La", "Pd", "Pd", "Pd", "Pd", "Pd", "La", "Pd", "Pd", "Pd", "Pd", "Pd", "La", "Pd"], "cartesian_positions_angstrom": [[3.825, 2.638, -15.395], [0.047, 0.023, -15.155], [2.599, 0.037, -15.121], [1.216, 4.571, -14.713], [3.898, 8.373, -14.333], [1.269, 2.057, -13.867], [2.27, 6.553, -13.177], [4.804, 6.16, -12.781], [3.742, 3.149, -12.566], [1.21, 10.153, -12.248], [3.704, 1.695, -10.962], [1.14, 1.414, -10.834], [0.201, 6.54, -10.813], [1.763, 4.812, -10.69], [2.079, 3.419, -10.693], [1.198, 8.48, -10.737], [4.785, 10.354, -10.567], [2.777, 6.938, -10.546], [3.661, 8.113, -10.522], [2.602, 10.425, -10.51], [3.895, 4.536, -10.468], [5.018, 3.636, -10.461], [3.684, 1.932, -9.604], [1.162, 1.831, -9.536], [0.142, 6.146, -9.525], [1.208, 8.886, -9.482], [4.93, 9.753, -9.416], [2.398, 2.733, -9.426], [1.438, 5.362, -9.394], [4.952, 2.742, -9.374], [2.482, 9.791, -9.385], [2.688, 6.236, -9.334], [3.913, 5.323, -9.319], [3.694, 8.817, -9.334], [3.721, 0.906, -8.265], [1.197, 0.88, -8.251], [4.97, 0.008, -8.211], [0.046, 7.11, -8.21], [2.476, 0.022, -8.192], [1.271, 7.983, -8.21], [2.515, 3.576, -8.167], [1.303, 4.455, -8.161], [0.007, 3.573, -8.126], [3.809, 4.445, -8.112], [3.793, 7.977, -8.129], [2.562, 7.114, -8.125], [1.239, 1.774, -6.954], [3.759, 1.784, -6.962], [5.018, 9.8, -6.935], [2.508, 2.662, -6.935], [1.254, 8.907, -6.948], [2.504, 9.802, -6.93], [0.02, 6.223, -6.928], [-0.003, 2.665, -6.912], [3.777, 8.906, -6.91], [1.275, 5.343, -6.906], [2.531, 6.226, -6.887], [3.79, 5.339, -6.886], [3.769, 0.888, -5.685], [1.251, 0.887, -5.681], [5.029, 10.682, -5.675], [2.51, -0.001, -5.671], [1.258, 8.019, -5.672], [0.006, 7.127, -5.67], [2.516, 3.553, -5.664], [1.262, 4.443, -5.658], [3.778, 8.018, -5.656], [0.0, 3.553, -5.653], [2.52, 7.127, -5.651], [3.781, 4.445, -5.646], [3.775, 1.778, -4.414], [1.257, 1.778, -4.412], [1.257, 8.906, -4.409], [2.516, 9.794, -4.407], [2.517, 2.666, -4.408], [-0.002, 9.796, -4.408], [1.261, 5.34, -4.404], [0.002, 6.231, -4.407], [-0.001, 2.666, -4.403], [3.777, 8.904, -4.403], [3.777, 5.34, -4.399], [2.518, 6.233, -4.399], [0.0, 7.121, -3.147], [3.777, 4.451, -3.147], [0.0, 0.0, -3.147], [3.777, 8.011, -3.147], [0.0, 3.561, -3.147], [3.777, 0.89, -3.147], [2.518, 7.121, -3.147], [1.259, 4.451, -3.147], [2.518, 0.0, -3.147], [1.259, 8.011, -3.147], [2.518, 3.561, -3.147], [1.259, 0.89, -3.147], [1.259, 8.902, -1.888], [0.0, 6.231, -1.888], [1.259, 1.78, -1.888], [0.0, 9.792, -1.888], [1.259, 5.341, -1.888], [0.0, 2.67, -1.888], [3.777, 8.902, -1.888], [2.518, 6.231, -1.888], [3.777, 1.78, -1.888], [2.518, 9.792, -1.888], [3.777, 5.341, -1.888], [2.518, 2.67, -1.888], [2.518, 0.0, -0.629], [1.259, 8.011, -0.629], [2.518, 3.561, -0.629], [1.259, 0.89, -0.629], [2.518, 7.121, -0.629], [1.259, 4.451, -0.629], [0.0, 0.0, -0.629], [3.777, 8.011, -0.629], [0.0, 3.561, -0.629], [3.777, 0.89, -0.629], [0.0, 7.121, -0.629], [3.777, 4.451, -0.629], [3.777, 1.78, 0.629], [2.518, 9.792, 0.629], [3.777, 5.341, 0.629], [2.518, 2.67, 0.629], [3.777, 8.902, 0.629], [2.518, 6.231, 0.629], [1.259, 1.78, 0.629], [0.0, 9.792, 0.629], [1.259, 5.341, 0.629], [0.0, 2.67, 0.629], [1.259, 8.902, 0.629], [0.0, 6.231, 0.629], [0.0, 3.561, 1.888], [3.777, 0.89, 1.888], [0.0, 7.121, 1.888], [3.777, 4.451, 1.888], [0.0, 0.0, 1.888], [3.777, 8.011, 1.888], [2.518, 3.561, 1.888], [1.259, 0.89, 1.888], [2.518, 7.121, 1.888], [1.259, 4.451, 1.888], [2.518, 0.0, 1.888], [1.259, 8.011, 1.888], [1.259, 5.341, 3.147], [0.0, 2.67, 3.147], [1.259, 8.902, 3.147], [0.0, 6.231, 3.147], [1.259, 1.78, 3.147], [0.0, 9.792, 3.147], [3.777, 5.341, 3.147], [2.518, 2.67, 3.147], [3.777, 8.902, 3.147], [2.518, 6.231, 3.147], [3.777, 1.78, 3.147], [2.518, 9.792, 3.147], [2.495, 0.009, 4.372], [1.242, 0.889, 4.369], [3.758, 0.882, 4.39], [0.003, 3.568, 4.391], [5.016, 0.007, 4.409], [3.776, 8.007, 4.414], [2.53, 3.571, 4.409], [3.797, 4.464, 4.42], [1.254, 8.006, 4.407], [1.278, 4.451, 4.428], [0.016, 7.114, 4.438], [2.528, 7.111, 4.433], [1.228, 1.786, 5.581], [2.45, 9.812, 5.603], [5.031, 2.65, 5.6], [3.745, 8.943, 5.633], [3.735, 1.774, 5.632], [2.52, 2.647, 5.637], [1.224, 8.926, 5.632], [4.98, 9.807, 5.696], [3.845, 5.341, 5.726], [1.329, 5.315, 5.735], [2.574, 6.208, 5.73], [0.069, 6.213, 5.733], [1.128, 0.934, 6.795], [2.349, 0.016, 6.823], [0.092, 3.48, 6.833], [1.337, 8.104, 6.864], [2.64, 3.484, 6.884], [3.614, 8.196, 6.904], [3.601, 0.883, 6.874], [3.878, 4.372, 6.945], [2.593, 7.14, 6.97], [1.356, 4.305, 7.03], [4.901, 0.114, 6.997], [0.332, 7.02, 7.055], [3.972, 8.646, 7.958], [1.174, 1.741, 7.937], [0.062, 2.641, 7.96], [1.352, 8.861, 8.031], [2.252, 10.026, 8.064], [3.279, 1.455, 8.169], [0.171, 6.671, 8.191], [2.96, 2.856, 8.181], [3.903, 4.831, 8.19], [2.571, 6.77, 8.215], [1.317, 4.662, 8.317], [4.917, 10.536, 8.338], [2.661, 5.385, 9.871], [5.041, 0.981, 10.112], [1.384, 8.468, 10.625], [3.89, 8.555, 10.342], [2.504, 2.298, 11.294], [4.974, 6.623, 11.917], [2.49, 10.455, 12.167], [1.2, 4.29, 12.586], [3.753, 4.27, 12.651], [4.974, 1.683, 12.872], [4.976, 9.361, 12.652], [2.453, 2.202, 13.954], [2.461, 7.669, 13.648], [4.963, 5.929, 14.47], [3.708, -0.121, 14.66], [1.203, -0.116, 14.658], [2.433, 4.826, 14.914], [4.967, 8.44, 15.718], [4.981, 3.089, 15.736], [2.485, 1.399, 16.526], [1.199, 6.339, 16.803], [3.703, 6.328, 16.808], [4.99, 0.213, 17.042], [2.47, 4.0, 17.468], [2.461, 9.264, 17.88], [4.943, 7.553, 18.813]]}}, {"contact_face": "(20-21)", "contact_strains_percent": [6.1, -5.8], "area_angstrom2": 53.8, "formula": "C156La7O24Pd30", "electron_barrier_eV": 3.77, "hole_barrier_eV": 1.52, "interface_energy_J_per_m2": 1.26, "k_mesh": [6, 4, 1], "largest_force_eV_per_angstrom": 0.322, "relaxation_settled": true, "thickest_mixed_layer_angstrom": 0.0, "contact_atoms": 37, "contact_atoms_over_3.6_angstrom_from_the_semiconductors": 33, "structure_from_the_learned_potential": {"lattice_angstrom": [[-5.035, 0.0, 0.0], [-2.518, -10.682, 0.0], [-1.584, -4.877, 32.986]], "species": ["Pd", "Pd", "Pd", "Pd", "Pd", "Pd", "Pd", "Pd", "La", "La", "O", "O", "O", "O", "O", "O", "O", "O", "O", "O", "O", "O", "C", "C", "C", "C", "C", "C", "C", "C", "C", "C", "C", "C", "C", "C", "C", "C", "C", "C", "C", "C", "C", "C", "C", "C", "C", "C", "C", "C", "C", "C", "C", "C", "C", "C", "C", "C", "C", "C", "C", "C", "C", "C", "C", "C", "C", "C", "C", "C", "C", "C", "C", "C", "C", "C", "C", "C", "C", "C", "C", "C", "C", "C", "C", "C", "C", "C", "C", "C", "C", "C", "C", "C", "C", "C", "C", "C", "C", "C", "C", "C", "C", "C", "C", "C", "C", "C", "C", "C", "C", "C", "C", "C", "C", "C", "C", "C", "C", "C", "C", "C", "C", "C", "C", "C", "C", "C", "C", "C", "C", "C", "C", "C", "C", "C", "C", "C", "C", "C", "C", "C", "C", "C", "C", "C", "C", "C", "C", "C", "C", "C", "C", "C", "C", "C", "C", "C", "C", "C", "C", "C", "C", "C", "C", "C", "C", "C", "C", "C", "C", "C", "C", "C", "C", "C", "C", "C", "O", "O", "O", "O", "O", "O", "O", "O", "O", "O", "O", "O", "La", "La", "Pd", "Pd", "Pd", "Pd", "Pd", "Pd", "Pd", "Pd", "Pd", "Pd", "La", "Pd", "Pd", "Pd", "Pd", "Pd", "La", "Pd", "Pd", "Pd", "Pd", "Pd", "La", "Pd", "Pd"], "cartesian_positions_angstrom": [[-6.791, -8.864, -14.144], [-2.185, -3.369, -14.034], [-6.017, -5.953, -13.834], [-3.181, -11.212, -13.541], [-4.355, -8.19, -13.194], [-3.58, -5.376, -12.68], [-3.832, -2.264, -12.121], [-2.032, -7.546, -11.961], [-1.185, -3.968, -11.26], [-4.701, -10.322, -11.19], [-6.216, -9.514, -9.67], [-0.455, -0.243, -9.624], [-2.332, -7.276, -9.551], [-2.543, -3.953, -9.546], [-0.835, -2.402, -9.559], [-6.436, -6.103, -9.536], [-4.855, -7.811, -9.265], [-3.977, -5.562, -9.278], [-3.864, -8.889, -9.241], [-3.8, -1.77, -9.229], [-4.912, -4.447, -9.224], [-2.498, -0.945, -9.179], [-6.352, -9.858, -8.355], [-2.662, -10.596, -8.322], [-2.46, -3.504, -8.282], [-1.126, -2.746, -8.258], [-2.538, -7.047, -8.12], [-6.266, -6.303, -8.114], [-3.702, -2.638, -8.113], [-2.604, -0.036, -8.105], [-3.895, -9.761, -8.082], [-4.908, -3.59, -8.068], [-4.99, -7.147, -8.04], [-3.82, -6.216, -8.048], [-6.331, -8.912, -6.985], [-5.066, -0.882, -6.984], [-1.23, -1.781, -6.972], [-2.55, -8.044, -6.956], [-6.264, -5.309, -6.94], [-2.485, -4.442, -6.958], [-3.777, -1.754, -6.901], [-2.519, -0.897, -6.885], [-3.821, -8.91, -6.869], [-5.064, -8.045, -6.87], [-3.747, -5.321, -6.867], [-4.985, -4.452, -6.863], [-6.311, -9.8, -5.694], [-6.294, -6.233, -5.667], [-2.53, -10.679, -5.696], [-2.519, -7.129, -5.67], [-1.246, -2.666, -5.683], [-2.504, -3.545, -5.686], [-5.043, -10.691, -5.643], [-3.775, -2.656, -5.656], [-3.789, -9.798, -5.64], [-5.045, -7.123, -5.646], [-3.764, -6.233, -5.636], [-5.023, -3.553, -5.64], [-2.521, -8.016, -4.408], [-5.039, -0.889, -4.422], [-6.303, -8.902, -4.416], [-2.524, -0.892, -4.394], [-2.511, -4.444, -4.415], [-1.257, -5.336, -4.409], [-1.258, -1.776, -4.413], [-5.045, -8.009, -4.399], [-3.78, -1.78, -4.4], [-5.032, -4.444, -4.396], [-3.77, -5.339, -4.393], [-3.784, -8.902, -4.396], [0.0, 0.0, -3.147], [-1.259, -2.67, -3.147], [-2.518, -7.121, -3.147], [-3.777, -9.792, -3.147], [-2.518, 0.0, -3.147], [-3.777, -2.67, -3.147], [-5.036, -7.121, -3.147], [-6.294, -9.792, -3.147], [-5.036, -3.561, -3.147], [-6.294, -6.231, -3.147], [-2.518, -3.561, -3.147], [-3.777, -6.231, -3.147], [-6.294, -8.902, -1.888], [-5.036, -0.89, -1.888], [-1.259, -5.341, -1.888], [-2.518, -8.011, -1.888], [-3.777, -8.902, -1.888], [-2.518, -0.89, -1.888], [-3.777, -5.341, -1.888], [-5.036, -8.011, -1.888], [-3.777, -1.78, -1.888], [-5.036, -4.451, -1.888], [-1.259, -1.78, -1.888], [-2.518, -4.451, -1.888], [-5.036, -7.121, -0.629], [-6.294, -9.792, -0.629], [-5.036, -3.561, -0.629], [-6.294, -6.231, -0.629], [-2.518, -7.121, -0.629], [-3.777, -9.792, -0.629], [-2.518, -3.561, -0.629], [-3.777, -6.231, -0.629], [-2.518, 0.0, -0.629], [-3.777, -2.67, -0.629], [0.0, 0.0, -0.629], [-1.259, -2.67, -0.629], [-3.777, -5.341, 0.629], [-5.036, -8.011, 0.629], [-3.777, -1.78, 0.629], [-5.036, -4.451, 0.629], [-6.294, -5.341, 0.629], [-2.518, -8.011, 0.629], [-1.259, -1.78, 0.629], [-2.518, -4.451, 0.629], [-3.777, -8.902, 0.629], [-2.518, -0.89, 0.629], [-6.294, -8.902, 0.629], [-5.036, -0.89, 0.629], [-2.518, -3.561, 1.888], [-3.777, -6.231, 1.888], [-2.518, 0.0, 1.888], [-3.777, -2.67, 1.888], [-5.036, -3.561, 1.888], [-6.294, -6.231, 1.888], [0.0, 0.0, 1.888], [-1.259, -2.67, 1.888], [-2.518, -7.121, 1.888], [-3.777, -9.792, 1.888], [-5.036, -7.121, 1.888], [-6.294, -9.792, 1.888], [-1.259, -1.78, 3.147], [-2.518, -4.451, 3.147], [-3.777, -8.902, 3.147], [-2.518, -0.89, 3.147], [-3.777, -1.78, 3.147], [-5.036, -4.451, 3.147], [-6.294, -8.902, 3.147], [-5.036, -0.89, 3.147], [-1.259, -5.341, 3.147], [-2.518, -8.011, 3.147], [-3.777, -5.341, 3.147], [-5.036, -8.011, 3.147], [-5.047, -10.671, 4.38], [-3.777, -9.795, 4.382], [-5.036, -7.126, 4.388], [-3.783, -2.664, 4.396], [-2.508, -3.56, 4.396], [-3.771, -6.23, 4.403], [-1.258, -2.669, 4.409], [-6.31, -9.784, 4.418], [-2.526, -10.674, 4.411], [-6.277, -6.229, 4.417], [-5.032, -3.552, 4.41], [-2.51, -7.11, 4.44], [-2.547, -0.883, 5.602], [-5.033, -8.055, 5.605], [-3.798, -8.912, 5.624], [-3.788, -1.75, 5.625], [-3.747, -5.322, 5.644], [-2.487, -4.46, 5.644], [-1.282, -1.749, 5.667], [-5.078, -0.886, 5.688], [-6.242, -5.333, 5.692], [-6.325, -8.896, 5.702], [-4.993, -4.447, 5.687], [-2.532, -8.019, 5.732], [-4.937, -7.2, 6.782], [-3.897, -9.806, 6.813], [-2.611, -0.038, 6.83], [-3.709, -2.619, 6.835], [-3.786, -6.22, 6.84], [-2.506, -3.558, 6.864], [-1.242, -2.693, 6.864], [-4.989, -3.449, 6.892], [-6.158, -6.291, 6.909], [-6.358, -9.842, 6.978], [-2.638, -10.636, 6.984], [-2.471, -6.992, 7.152], [-2.536, -0.88, 7.978], [-3.924, -9.044, 8.0], [-3.662, -1.824, 8.009], [-4.779, -7.858, 8.019], [-4.259, -5.504, 8.002], [-2.557, -4.245, 8.018], [-5.731, -5.79, 8.157], [-6.301, -9.329, 8.208], [-1.048, -2.418, 8.27], [-0.339, -0.319, 8.29], [-5.18, -3.588, 8.33], [-2.47, -7.255, 8.497], [-2.49, -5.339, 9.904], [-2.516, -9.402, 10.0], [-3.584, -2.176, 10.556], [-5.089, -7.455, 10.654], [-5.056, -10.345, 10.778], [-5.062, -4.353, 11.367], [-0.926, -1.666, 11.758], [-2.536, -3.779, 12.494], [-3.758, -6.397, 12.679], [-3.414, -1.024, 12.905], [-6.274, -6.33, 12.833], [-5.042, -8.852, 12.985], [-5.021, -3.361, 14.032], [-2.54, -8.263, 14.215], [-0.923, -0.186, 14.168], [-2.732, -5.213, 14.832], [-5.915, -10.315, 15.122], [-2.468, -2.349, 15.207], [-5.076, -7.365, 15.73], [-5.007, -1.618, 16.467], [-0.935, -4.388, 16.595], [-2.848, -9.449, 16.667], [-3.449, -3.824, 17.356], [-2.586, -6.629, 17.056], [-2.497, -0.63, 17.686], [-4.809, -5.781, 18.625], [-6.28, -8.363, 18.618]]}, "structure_relaxed_in_r2scan": {"lattice_angstrom": [[-5.035, 0.0, 0.0], [-2.518, -10.682, 0.0], [-1.565, -4.742, 32.875]], "species": ["Pd", "Pd", "Pd", "Pd", "Pd", "Pd", "Pd", "Pd", "La", "La", "O", "O", "O", "O", "O", "O", "O", "O", "O", "O", "O", "O", "C", "C", "C", "C", "C", "C", "C", "C", "C", "C", "C", "C", "C", "C", "C", "C", "C", "C", "C", "C", "C", "C", "C", "C", "C", "C", "C", "C", "C", "C", "C", "C", "C", "C", "C", "C", "C", "C", "C", "C", "C", "C", "C", "C", "C", "C", "C", "C", "C", "C", "C", "C", "C", "C", "C", "C", "C", "C", "C", "C", "C", "C", "C", "C", "C", "C", "C", "C", "C", "C", "C", "C", "C", "C", "C", "C", "C", "C", "C", "C", "C", "C", "C", "C", "C", "C", "C", "C", "C", "C", "C", "C", "C", "C", "C", "C", "C", "C", "C", "C", "C", "C", "C", "C", "C", "C", "C", "C", "C", "C", "C", "C", "C", "C", "C", "C", "C", "C", "C", "C", "C", "C", "C", "C", "C", "C", "C", "C", "C", "C", "C", "C", "C", "C", "C", "C", "C", "C", "C", "C", "C", "C", "C", "C", "C", "C", "C", "C", "C", "C", "C", "C", "C", "C", "C", "C", "O", "O", "O", "O", "O", "O", "O", "O", "O", "O", "O", "O", "La", "La", "Pd", "Pd", "Pd", "Pd", "Pd", "Pd", "Pd", "Pd", "Pd", "Pd", "La", "Pd", "Pd", "Pd", "Pd", "Pd", "La", "Pd", "Pd", "Pd", "Pd", "Pd", "La", "Pd", "Pd"], "cartesian_positions_angstrom": [[-6.8, -8.956, -14.078], [-2.31, -3.581, -14.006], [-6.087, -6.105, -13.754], [-3.138, -11.31, -13.538], [-4.349, -8.246, -13.219], [-3.626, -5.549, -12.629], [-3.819, -2.331, -11.877], [-2.072, -7.716, -11.84], [-1.226, -3.99, -11.221], [-4.622, -10.332, -11.138], [-6.195, -9.513, -9.684], [-0.436, -0.232, -9.636], [-2.312, -7.309, -9.541], [-2.548, -4.011, -9.516], [-0.871, -2.45, -9.599], [-6.464, -6.11, -9.54], [-4.869, -7.802, -9.254], [-3.984, -5.588, -9.288], [-3.864, -8.855, -9.218], [-3.855, -1.856, -9.272], [-4.928, -4.491, -9.207], [-2.463, -0.906, -9.171], [-6.345, -9.855, -8.37], [-2.663, -10.587, -8.335], [-2.464, -3.526, -8.271], [-1.129, -2.76, -8.278], [-2.536, -7.064, -8.11], [-6.276, -6.306, -8.108], [-3.718, -2.657, -8.138], [-2.594, -0.028, -8.103], [-3.891, -9.747, -8.082], [-4.921, -3.609, -8.076], [-4.993, -7.142, -8.033], [-3.815, -6.223, -8.052], [-6.323, -8.912, -6.99], [-5.059, -0.885, -6.999], [-1.233, -1.778, -6.993], [-2.545, -8.048, -6.943], [-6.26, -5.31, -6.942], [-2.486, -4.446, -6.953], [-3.782, -1.769, -6.914], [-2.524, -0.907, -6.89], [-3.821, -8.905, -6.863], [-5.066, -8.041, -6.863], [-3.746, -5.325, -6.867], [-4.984, -4.453, -6.858], [-6.312, -9.805, -5.702], [-6.286, -6.23, -5.665], [-2.531, -10.684, -5.699], [-2.512, -7.126, -5.667], [-1.245, -2.664, -5.696], [-2.5, -3.547, -5.686], [-5.042, -10.691, -5.652], [-3.771, -2.659, -5.655], [-3.788, -9.799, -5.64], [-5.042, -7.127, -5.639], [-3.764, -6.239, -5.64], [-5.023, -3.55, -5.642], [-2.513, -8.017, -4.408], [-5.04, -0.893, -4.421], [-6.3, -8.91, -4.418], [-2.518, -0.89, -4.4], [-2.511, -4.445, -4.411], [-1.258, -5.336, -4.407], [-1.259, -1.782, -4.421], [-5.042, -8.017, -4.395], [-3.775, -1.776, -4.4], [-5.031, -4.447, -4.398], [-3.769, -5.341, -4.398], [-3.776, -8.903, -4.396], [0.0, 0.0, -3.147], [-1.259, -2.67, -3.147], [-2.518, -7.121, -3.147], [-3.777, -9.792, -3.147], [-2.518, 0.0, -3.147], [-3.777, -2.67, -3.147], [-5.036, -7.121, -3.147], [-6.294, -9.792, -3.147], [-5.036, -3.561, -3.147], [-6.294, -6.231, -3.147], [-2.518, -3.561, -3.147], [-3.777, -6.231, -3.147], [-6.294, -8.902, -1.888], [-5.036, -0.89, -1.888], [-1.259, -5.341, -1.888], [-2.518, -8.011, -1.888], [-3.777, -8.902, -1.888], [-2.518, -0.89, -1.888], [-3.777, -5.341, -1.888], [-5.036, -8.011, -1.888], [-3.777, -1.78, -1.888], [-5.036, -4.451, -1.888], [-1.259, -1.78, -1.888], [-2.518, -4.451, -1.888], [-5.036, -7.121, -0.629], [-6.294, -9.792, -0.629], [-5.036, -3.561, -0.629], [-6.294, -6.231, -0.629], [-2.518, -7.121, -0.629], [-3.777, -9.792, -0.629], [-2.518, -3.561, -0.629], [-3.777, -6.231, -0.629], [-2.518, 0.0, -0.629], [-3.777, -2.67, -0.629], [0.0, 0.0, -0.629], [-1.259, -2.67, -0.629], [-3.777, -5.341, 0.629], [-5.036, -8.011, 0.629], [-3.777, -1.78, 0.629], [-5.036, -4.451, 0.629], [-6.294, -5.341, 0.629], [-2.518, -8.011, 0.629], [-1.259, -1.78, 0.629], [-2.518, -4.451, 0.629], [-3.777, -8.902, 0.629], [-2.518, -0.89, 0.629], [-6.294, -8.902, 0.629], [-5.036, -0.89, 0.629], [-2.518, -3.561, 1.888], [-3.777, -6.231, 1.888], [-2.518, 0.0, 1.888], [-3.777, -2.67, 1.888], [-5.036, -3.561, 1.888], [-6.294, -6.231, 1.888], [0.0, 0.0, 1.888], [-1.259, -2.67, 1.888], [-2.518, -7.121, 1.888], [-3.777, -9.792, 1.888], [-5.036, -7.121, 1.888], [-6.294, -9.792, 1.888], [-1.259, -1.78, 3.147], [-2.518, -4.451, 3.147], [-3.777, -8.902, 3.147], [-2.518, -0.89, 3.147], [-3.777, -1.78, 3.147], [-5.036, -4.451, 3.147], [-6.294, -8.902, 3.147], [-5.036, -0.89, 3.147], [-1.259, -5.341, 3.147], [-2.518, -8.011, 3.147], [-3.777, -5.341, 3.147], [-5.036, -8.011, 3.147], [-5.045, -10.672, 4.385], [-3.778, -9.791, 4.387], [-5.034, -7.124, 4.388], [-3.775, -2.67, 4.394], [-2.504, -3.566, 4.402], [-3.768, -6.229, 4.402], [-1.258, -2.669, 4.415], [-6.315, -9.792, 4.414], [-2.533, -10.68, 4.418], [-6.285, -6.233, 4.416], [-5.03, -3.553, 4.416], [-2.516, -7.12, 4.444], [-2.54, -0.886, 5.611], [-5.036, -8.049, 5.608], [-3.799, -8.908, 5.625], [-3.781, -1.758, 5.624], [-3.747, -5.322, 5.64], [-2.486, -4.461, 5.653], [-1.274, -1.75, 5.678], [-5.066, -0.889, 5.702], [-6.247, -5.338, 5.687], [-6.317, -8.908, 5.699], [-4.995, -4.447, 5.699], [-2.519, -8.028, 5.741], [-4.936, -7.19, 6.783], [-3.902, -9.794, 6.824], [-2.608, -0.036, 6.841], [-3.703, -2.628, 6.838], [-3.79, -6.206, 6.851], [-2.495, -3.563, 6.877], [-1.236, -2.689, 6.88], [-4.988, -3.451, 6.905], [-6.167, -6.29, 6.914], [-6.362, -9.841, 6.974], [-2.649, -10.629, 7.002], [-2.48, -6.998, 7.143], [-2.516, -0.874, 7.98], [-3.93, -8.996, 7.986], [-3.652, -1.836, 8.008], [-4.8, -7.846, 8.018], [-4.241, -5.483, 7.991], [-2.549, -4.255, 8.025], [-5.758, -5.763, 8.137], [-6.312, -9.339, 8.208], [-1.038, -2.407, 8.288], [-0.329, -0.306, 8.308], [-5.187, -3.586, 8.356], [-2.484, -7.26, 8.492], [-2.481, -5.402, 9.891], [-2.498, -9.49, 9.962], [-3.514, -2.344, 10.434], [-5.089, -7.497, 10.595], [-4.994, -10.472, 10.733], [-5.06, -4.442, 11.348], [-0.86, -1.806, 11.715], [-2.551, -3.847, 12.493], [-3.814, -6.456, 12.706], [-3.365, -1.183, 12.824], [-6.327, -6.4, 12.787], [-5.07, -8.902, 12.94], [-5.039, -3.461, 14.045], [-2.584, -8.324, 14.196], [-0.941, -0.271, 14.091], [-2.716, -5.243, 14.822], [-5.976, -10.413, 14.981], [-2.482, -2.398, 15.175], [-5.128, -7.403, 15.697], [-5.027, -1.644, 16.463], [-0.926, -4.456, 16.622], [-2.742, -9.46, 16.67], [-3.445, -3.842, 17.342], [-2.65, -6.661, 17.025], [-2.514, -0.521, 17.561], [-4.75, -5.819, 18.674], [-6.378, -8.258, 18.744]]}}], "notes_on_the_results": {"notes": ["the search could add or remove atoms at the chemical potentials given, as if from a reservoir, and the interface energy includes what that gained; had the two crystals been their only source, with pure elements left over, the same cells would give 1.52 J/m², or less if those elements reacted in turn"]}, "run_times": ["structure search with the learned potential PET-MAD, 2 runs (217 to 228 atoms): 1,517 to 1,528 s each on 16 vCPUs (AMD EPYC).", "r²SCAN relaxation in our DFT code, 2 runs (217 to 228 atoms): 1,144 to 1,157 s each on 16 vCPUs (AMD EPYC).", "r²SCAN single point in our DFT code, 2 runs (217 to 228 atoms): 1,281 to 1,841 s each on 16 vCPUs (AMD EPYC)."]}